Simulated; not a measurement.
{"formula": "KPuGeSe4", "space_group": "P2_1", "property": "magnetic ground state among collinear orders", "method": {"name": "r²SCAN+rVV10", "program": "dft", "known_error": "On compounds of Ce, Yb and the actinides in our tests, it told rightly whether a magnet has a net moment or is an antiferromagnet in 29 of 41, and gave moments to 30 of 43 that have no magnetic order."}, "notes": ["The moments are spins alone, and a site's is that within a sphere whose radius is about 0.4 of its atom's shortest bond.", "A label such as Se1 counts that element's sites, in the structure's order.", "The values with spin–orbit coupling rest on a further run, with no atom moved and the spins started along c. All the others leave it out. A small change in an actinide's spin doesn't show that the coupling matters little.", "A partly filled 5f shell has several states in r²SCAN, and a calculation can end in one that is up to 0.1 eV per atom above the lowest, with another gap and another ranking of the magnetic orders.", "The moments on plutonium are the spins alone, without the orbital moment, which opposes the spin and is usually as large or larger. The real moments on plutonium, and their order, may be quite different, or they may vanish. With five 5f electrons plutonium's real moment is about 1 μB at most, and with six it is zero, so a larger spin here doesn't mean a larger real moment.", "r²SCAN puts the filled 5f levels of plutonium too high and the empty ones too low, so the real gap may be much wider than r²SCAN's.", "With spin–orbit coupling a gap in r²SCAN+rVV10 is usually too narrow, so it needn't be nearer the real one than the gap without."], "caution": "Some of these results are doubtful; see the notes after them.", "values": {"magnetic_order": "ferromagnetic", "kind_of_order_is_decided_in_this_method": false, "net_moment_μB_per_formula_unit": 5.0, "magnetisation_T": 0.29, "site_moments_μB": {"Pu": 4.86, "Se1": -0.03, "Se4": -0.03}, "with_spin_orbit": {"sizes_of_spin_moments_μB": {"Pu": 4.68}, "net_spin_moment_μB_per_formula_unit": 4.85}, "without_it_on_the_same_k_points": {"sizes_of_spin_moments_μB": {"Pu": 4.86}, "net_spin_moment_μB_per_formula_unit": 5.0}, "list_of_orders": [{"order": "spins opposed in none of the Pu–Pu pairs at 4.65 Å, none at 5.35 Å, none at 6.81 Å and all at 8.30 Å", "energy_meV_per_magnetic_atom": -0.1}, {"order": "parallel spins", "energy_meV_per_magnetic_atom": 0}, {"order": "spins opposed in none of the Pu–Pu pairs at 4.65 Å, all at 5.35 Å, all at 6.81 Å and all at 8.30 Å", "energy_meV_per_magnetic_atom": 3.1}, {"order": "spins opposed in none of the Pu–Pu pairs at 4.65 Å, all at 5.35 Å, all at 6.81 Å and none at 8.30 Å", "energy_meV_per_magnetic_atom": 3.2}, {"order": "spins opposed in all of the Pu–Pu pairs at 4.65 Å, none at 5.35 Å, all at 6.81 Å and none at 8.30 Å", "energy_meV_per_magnetic_atom": 6.4}]}, "structure": {"cell": {"a": 6.814, "b": 7.015, "c": 8.83, "beta": 107.87}, "sites": [["K", "2a", 0.2517, 0, 0.4395], ["Pu", "2a", 0.2641, 0.0114, 0.9415], ["Ge", "2a", 0.2828, 0.472, 0.1808], ["Se", "2a", 0.0698, 0.4107, 0.9198], ["Se", "2a", 0.0849, 0.4686, 0.3539], ["Se", "2a", 0.4662, 0.7295, 0.7698], ["Se", "2a", 0.4875, 0.7481, 0.2135]], "relaxed_in": "r²SCAN+rVV10", "starting_structure": "a guess, made by putting other elements into another crystal's structure, and relaxing or resizing it with learned potentials"}, "ground_state": {"method": "r²SCAN+rVV10", "program": "dft", "energy_above_hull_meV_per_atom": 0}, "notes_on_the_results": {"notes": ["By their coarse meshes of k-points, the list's energies can be several meV off.", "The magnetic order is undecided, since the lowest states are too close to rank with confidence. One of them has opposed spins and no net moment, and the values are for another.", "This is the lowest state found from ten collinear starts. The list's distances and energies, per Pu, are from rougher runs with fewer k-points, on the structure relaxed from parallel spins. With the full k-points, and relaxed only where that promised a gain, the best other state lies 0.1 meV per Pu higher. In the rougher runs, an opposed order at +3.1 meV per Pu has a gap in r²SCAN+rVV10 that is 0.07 eV wider than parallel spins'. The list leaves out further states, from +4.5 up."]}}